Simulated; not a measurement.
{"formula": "PdPt8B5", "space_group": "C2/m", "property": "electric field gradients and quadrupole couplings", "method": {"name": "r²SCAN", "program": "our DFT code", "known_error": "These runs use's own PAW data, which differ from the ground state's."}, "notes": ["The gradients are for atoms at rest. Vzz is the tensor's principal value of largest size. A coupling is the size of eQVzz/h, for the isotope's tabulated quadrupole moment Q (Stone, IAEA, INDC(NDS)-0833, 2021). A site's number counts its element's sites in the structure's order.", "Spin–orbit coupling is left out, which can move the gradients at and beside Pt. In our tests it moved some heavy elements' by next to nothing, and Bi's in Bi₂Se₃ by over half."], "caution": "Some of these results are doubtful; see the notes after them.", "values": {"sites": {"Pd": {"Vzz_1e21_V_per_m2": 5.25, "asymmetry": 0.67, "isotope": "105Pd", "quadrupole_coupling_size_MHz": 83.8, "highest_NQR_line_MHz": 23.4}, "Pt1": {"Vzz_1e21_V_per_m2": -13.3, "asymmetry": 0.14, "Vzz_axis": "at 53° to its shortest bond (to B)"}, "Pt2": {"Vzz_1e21_V_per_m2": -15.3, "asymmetry": 0.41, "Vzz_axis": "at 67° to its shortest bond (to B)"}, "Pt3": {"Vzz_1e21_V_per_m2": -10.3, "asymmetry": 0.24, "Vzz_axis": "at 57° to its shortest bond (to B)"}, "Pt4": {"Vzz_1e21_V_per_m2": -12.1, "asymmetry": 0.0, "Vzz_axis": "along c"}, "B1": {"Vzz_1e21_V_per_m2": 0.76, "asymmetry": 0.09, "isotope": "11B", "quadrupole_coupling_size_MHz": 0.746, "highest_NQR_line_MHz": 0.374}, "B2": {"Vzz_1e21_V_per_m2": 1.0, "asymmetry": 0.23, "isotope": "11B", "quadrupole_coupling_size_MHz": 0.981, "highest_NQR_line_MHz": 0.495}, "B3": {"Vzz_1e21_V_per_m2": 1.16, "asymmetry": 0.21, "isotope": "11B", "quadrupole_coupling_size_MHz": 1.14, "highest_NQR_line_MHz": 0.573}}}, "structure": {"cell": {"a": 17.364, "b": 3.387, "c": 6.407, "beta": 107.21}, "sites": [["Pd", "2a", 0, 0, 0], ["Pt", "4i", 0.0719, 0, 0.6657], ["Pt", "4i", 0.2562, 0, 0.3345], ["Pt", "4i", 0.3313, 0, 0.0009], ["Pt", "4i", 0.4086, 0, 0.6704], ["B", "2d", 0, 0.5, 0.5], ["B", "4i", 0.1286, 0, 0.1924], ["B", "4i", 0.196, 0, 0.7779]], "relaxed_in": "r²SCAN", "starting_structure": "a calculated one from the Alexandria database"}, "ground_state": {"method": "r²SCAN", "program": "our DFT code", "energy_above_hull_meV_per_atom": 70, "magnetic_order": "none"}, "notes_on_the_results": {"notes": ["By Löwdin's projections in our DFT code, Pt1's d orbitals hold 8.83 electrons, and dxy + dx²−y² − (dxz + dyz)/2 − dz² is +0.04, with z along the axis of Vzz; Pt2's d orbitals hold 8.80 electrons, and dxy + dx²−y² − (dxz + dyz)/2 − dz² is −0.16, with z along the axis of Vzz; Pt4's d orbitals hold 8.82 electrons, and dxy + dx²−y² − (dxz + dyz)/2 − dz² is +0.02, with z along the axis of Vzz. These counts move charge from anions to cations, so they compare only between sites with like neighbours, and to about 0.03 electron. A positive imbalance makes Vzz more positive, but uneven p orbitals, which aren't counted, often outweigh it.", "The gradient at Pd, Pt1, Pt2, Pt3 and Pt4 is what is left of large parts that cancel. In our repeats of gradients over 0.3 × 10²¹ V/m² that passed our other checks, our DFT code's and VASP's sizes differed by over a quarter at 3 of 36 sites of Pd.", "At Pd, B1, B2 and B3, a coarser mesh of k-points may change the gradient by up to a quarter, or by 0.04 × 10²¹ V/m² where it is small.", "We haven't compared a gradient at Pt1, Pt2, Pt3 and Pt4 with measurement, so the known error doesn't cover it."]}, "run_times": {"this_property": ["Our DFT code, r²SCAN single point with electric field gradients (14 atoms, 1,152 k-points): 32 s on 16 vCPUs (Intel Xeon).", "Our DFT code, r²SCAN single point with electric field gradients on a coarser k-mesh as a check (14 atoms, 512 k-points): 96 s on 4 vCPUs (Intel Xeon).", "Our DFT code, r²SCAN single point (14 atoms, 512 k-points): 12 s on 16 vCPUs (AMD EPYC).", "Together these used 18 vCPU-minutes."]}}